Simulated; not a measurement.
{"formula": "V5Fe4P4", "space_group": "I4/m", "property": "electric field gradients and quadrupole couplings", "method": {"name": "r²SCAN", "program": "dft", "known_error": "In our tests on 74 crystals, none a known magnet or with a U, 83 quadrupole couplings lay typically 10% from the measured ones, but small ones can be far off, and in four salts with nearly degenerate d orbitals Fe's Mössbauer splittings were mostly 1.6 to 3 times too large."}, "notes": ["The gradients are for atoms at rest. Vzz is the tensor's principal value of largest size. A coupling is the size of eQVzz/h, for the isotope's tabulated quadrupole moment Q (Stone, IAEA, INDC(NDS)-0833, 2021). A site's number counts its element's sites in the structure's order.", "The gradients are those of the magnetic state, whose order, uneven filling of the orbitals or slight distortion can give a site a gradient or an asymmetry that the structure's symmetry forbids. Where it makes a site's atoms differ, the largest is given. An NQR line leaves out the hyperfine field of that order, which would split it.", "The remaining notes are on the crystal's structure and ground state.", "r²SCAN puts the magnetic metals Cr, Fe and Co too low in energy beside many of their compounds, so one that has been made can seem unstable, most of all where that element is among its competing phases.", "r²SCAN can give a metal moments that are too large, or that the real one lacks, and can choose the wrong order."], "caution": "Some of these results are doubtful; see the notes after them.", "structure": {"cell": {"a": 9.808, "c": 3.289}, "sites": [["V", "2a", 0, 0, 0], ["V", "8h", 0.3068, 0.3787, 0], ["Fe", "8h", 0.1026, 0.5912, 0], ["P", "8h", 0.0636, 0.2411, 0]], "relaxed_in": "r²SCAN", "starting_structure": "a guess, made by putting other elements into a known structure and scaling its cell"}, "values": {"sites": {"V1": {"Vzz_1e21_V_per_m2": -0.19, "asymmetry": 0.0, "Vzz_axis": "along c", "isotope": "51V", "quadrupole_coupling_size_MHz": 0.24, "highest_NQR_line_MHz": 0.051}, "V2": {"Vzz_1e21_V_per_m2": -2.02, "asymmetry": 0.04, "Vzz_axis": "at right angles to c", "isotope": "51V", "quadrupole_coupling_size_MHz": 2.54, "highest_NQR_line_MHz": 0.545}, "Fe": {"Vzz_1e21_V_per_m2": -1.83, "asymmetry": 0.32}, "P": {"Vzz_1e21_V_per_m2": 1.86, "asymmetry": 0.35}}}, "ground_state": {"method": "r²SCAN", "program": "dft", "energy_above_hull_meV_per_atom": 51, "magnetic_order": "ferrimagnetic"}, "notes_on_the_results": {"notes": ["By Löwdin's projections, V1's d orbitals hold 4.04 electrons, and dxy + dx²−y² − (dxz + dyz)/2 − dz² is 0.00, with z along the axis of Vzz; V2's d orbitals hold 4.13 electrons, and dxy + dx²−y² − (dxz + dyz)/2 − dz² is −0.10, with z along the axis of Vzz. These counts move charge from anions to cations, so they compare only between sites with like neighbours, and to about 0.03 electron. A positive imbalance makes Vzz more positive, but uneven p orbitals, which aren't counted, often outweigh it.", "At Fe and P, a coarser mesh of k-points may change the gradient by up to a quarter, or by 0.04 × 10²¹ V/m² where it is small."]}, "run_times": {"this_property": ["r²SCAN single point with electric field gradients, 2 runs (13 atoms, spin-polarised): 33 s (625 k-points) and 75 s (1,280 k-points) on 16 vCPUs (AMD EPYC).", "r²SCAN single point (13 atoms, 648 k-points, spin-polarised): 52 s on 16 vCPUs (AMD EPYC).", "Together these used 43 vCPU-minutes."]}}